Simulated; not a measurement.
{"formula": "AgAuAl2O4", "space_group": "P-6m2", "property": "large polarons", "method": {"name": "r²SCAN, by Fröhlich's model and Feynman's solution of it, from the band masses, the Born charges and the vibrations at Γ", "program": "dft", "known_error": "In our tests on six simple semiconductors and halides, the electrons' coupling lay within 20% of the value that follows from measurements in five (listed by Devreese, arXiv:cond-mat/0004497) and was half of it in CuCl (whose measured phonon we took from memory), and holes, edges of d or f bands and compounds of Pb, Bi or Po weren't tested."}, "notes": ["Spin–orbit coupling is left out. Where an edge is made of the levels of Au, other than s levels, it can change that carrier's mass severalfold, and the other values change with the mass.", "Masses are in electron masses, at the polar phonons' energy from each band edge, and α is the Fröhlich coupling. The model leaves out short-range forces, which can trap a carrier whatever its α.", "The remaining notes are on the crystal's structure and ground state.", "r²SCAN puts Cu's and Ag's filled d levels too high, so such a compound's gap is typically 0.8 to 1.5 eV too narrow, and can close."], "caution": "Some of these results are doubtful; see the notes after them.", "structure": {"cell": {"a": 2.89, "c": 12.245}, "sites": [["Ag", "1a", 0, 0, 0], ["Au", "1d", "1/3", "2/3", 0.5], ["Al", "2i", "2/3", "1/3", 0.2501], ["O", "2g", 0, 0, 0.1723], ["O", "2h", "1/3", "2/3", 0.3273]], "relaxed_in": "r²SCAN", "starting_structure": "a calculated one from the Open Quantum Materials Database"}, "values": {"electron_frohlich_coupling": 0.736, "electron_polaron_binding_meV": 51, "electron_polaron_mass_m_e": 0.66, "hole_frohlich_coupling": null, "hole_polaron_binding_meV": null, "hole_polaron_mass_m_e": null, "mean_longitudinal_polar_phonon_meV": 71}, "ground_state": {"method": "r²SCAN", "program": "dft", "energy_above_hull_meV_per_atom": 11, "magnetic_order": "none"}, "notes_on_the_results": {"notes": ["ε∞ is 6.47 and ε₀ is 10.9, and 1/ε∞ − 1/ε₀, as a mean over directions, is 0.0635. The longitudinal polar modes that screen most lie between 64 and 98 meV.", "Electrons, at Γ: the conductivity mass is 0.57, and α uses ⟨√m⟩² = 0.65. Summed over the polar modes, α is 0.74, and with a mean phonon of 69 meV the length √(ħ/2mω) is 9.2 Å. The polaron is bound by 51.1 meV, and its mass is 0.66. With the band's anisotropy, the coupling is taken to add to the polaron's mass as α = 0.87 would in a round band. By direction and band, the masses run from about 0.29 to 1.1 or more, so one mass stands for them only roughly.", "Holes, at L: the conductivity mass is 0.49, and α uses ⟨√m⟩² = 1.7. Summed over the polar modes, α is 1.19, and with a mean phonon of 73 meV the length √(ħ/2mω) is 5.6 Å. That is only a few atomic spacings, so the model's values are rough. The polaron is bound by 87.6 meV, and its mass is 0.78. With the band's anisotropy, the coupling is taken to add to the polaron's mass as α = 2.35 would in a round band. By direction and band, the masses run from about 0.18 to 20 or more, so one mass stands for them only roughly. None of these numbers for the holes counts as a value, since in some directions their band turns back short of the energy at which its mass is fitted, which can make the conductivity mass several times too light.", "With so narrow a calculated gap, ε∞ and a light band's mass can be far off, and the polarons' values with them."]}, "run_times": {"this_property": ["r²SCAN DFPT Γ-point phonons, permittivity and Born charges with their ground state (8 atoms, 243 k-points, further k-points of its own for the field's response): 18 s on 16 vCPUs (AMD EPYC).", "r²SCAN single point with band energies, 5 runs (8 atoms, 363 k-points): from 8 s (bands at 12 k-points) to 11 s (bands at 42 k-points) on 4 vCPUs (AMD EPYC), summing to 46 s.", "Together these used 7.9 vCPU-minutes."]}}